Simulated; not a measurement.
{"formula": "YCuOSe", "space_group": "P4/nmm", "property": "spin–orbit splittings at the band edges", "method": {"name": "r²SCAN with spin–orbit coupling", "program": "dft", "known_error": "In our tests on 11 semiconductors with no atom heavier than tellurium, r²SCAN's split-off energies were typically 5% under the measured ones (in Carrier and Wei, arXiv:cond-mat/0403409), while its gaps are usually too narrow, and its spin splittings have had only one test against measurement (Sakano et al., arXiv:1205.3005)."}, "notes": ["The bands, and so the gap, were made self-consistent with spin–orbit coupling, with no atom moved.", "The crystal has an inversion, which with time reversal keeps every level twofold, so no band's spins are split.", "The remaining notes are on the crystal's structure and ground state.", "r²SCAN puts Cu's and Ag's filled d levels too high, so such a compound's gap is typically 0.6 to 1.1 eV too narrow, and can close."], "values": {"r²SCAN_gap_without_the_coupling_eV": 1.77, "r²SCAN_gap_with_the_coupling_eV": 1.71, "valence_top_at": "Γ", "conduction_bottom_at": "Γ", "valence_spin_splitting_meV": 0, "valence_spin_splitting_coefficient_α_eV_Å": 0, "conduction_spin_splitting_meV": 0, "conduction_spin_splitting_coefficient_α_eV_Å": 0}, "measured": ["Measured: optical gap 2.58 eV (tetragonal, powder, direct, diffuse reflection)."], "structure": {"origin_choice": 2, "cell": {"a": 3.871, "c": 8.739}, "sites": [["Y", "2c", 0.25, 0.25, 0.3723], ["Cu", "2a", 0.75, 0.25, 0], ["O", "2b", 0.75, 0.25, 0.5], ["Se", "2c", 0.25, 0.25, 0.8185]], "relaxed_in": "r²SCAN", "starting_structure": "a calculated one from the Materials Cloud three-dimensional crystals database, as copied in the data set Massive Atomic Diversity"}, "ground_state": {"method": "r²SCAN", "program": "dft", "energy_above_hull_meV_per_atom": 13, "magnetic_order": "none"}, "notes_on_the_results": {"notes": ["Without the coupling, neither edge is a threefold level that lies clear of the other bands, so no split-off energy is given."]}, "run_times": {"this_property": ["r²SCAN+SOC single point with band energies (8 atoms, 72 k-points, with a search for the band edges): 51 s on 16 vCPUs (Intel Xeon)."]}}